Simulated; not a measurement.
{"formula": "C2H4CdN8O2", "space_group": "P-1", "property": "point defect", "of": {"defect": "N vacancy", "site": ["N", "2i", 0.2407, 0.8852, 0.9976]}, "method": {"name": "HSE06 supercell at one k-point, with the atoms held where r²SCAN+rVV10 left them after a search in PBEsol, and corrected for its size", "program": "VASP 6.6.1, with our DFT code for the band gap and the permittivities, and pydefect 0.10.1 for the correction", "known_error": "Seven anion vacancies' levels were 0.5 eV from measured ones on average."}, "notes": ["The remaining notes are on the crystal's structure and ground state.", "The gap in r²SCAN+rVV10 is typically 20 to 30% too narrow, by our tests."], "caution": "Some of these results are doubtful; see the notes after them.", "values": {"host_band_gap_eV": 4.85, "stable_charges": [1, 0, -1], "transition_levels": [{"charges": "+1/0", "above_valence_band_eV": 0.9, "below_conduction_band_eV": 3.95}, {"charges": "0/-1", "above_valence_band_eV": 3.14, "below_conduction_band_eV": 1.7}]}, "structure": {"cell": {"a": 6.518, "b": 8.926, "c": 13.06, "alpha": 75.16, "beta": 81.02, "gamma": 68.21}, "sites": [["Cd", "2i", 0.2316, 0.4733, 0.2798], ["Cd", "2i", 0.2362, 0.9959, 0.2104], ["C", "2i", 0.2355, 0.642, 0.0382], ["C", "2i", 0.2417, 0.4796, 0.0364], ["C", "2i", 0.2603, 0.9807, 0.4533], ["C", "2i", 0.2649, 0.8175, 0.4552], ["O", "2i", 0.1465, 0.4175, 0.6959], ["O", "2i", 0.1464, 0.9507, 0.7475], ["O", "2i", 0.3687, 0.1153, 0.812], ["O", "2i", 0.3789, 0.6167, 0.7525], ["N", "2i", 0.2204, 0.6863, 0.13], ["N", "2i", 0.2239, 0.3714, 0.1262], ["N", "2i", 0.2248, 0.8395, 0.1013], ["N", "2i", 0.2369, 0.2378, 0.0945], ["N", "2i", 0.2407, 0.8852, 0.9976], ["N", "2i", 0.2477, 0.1987, 0.4951], ["N", "2i", 0.2479, 0.7627, 0.9553], ["N", "2i", 0.249, 0.0456, 0.5362], ["N", "2i", 0.2557, 0.5755, 0.5], ["N", "2i", 0.2569, 0.2241, 0.3916], ["N", "2i", 0.2622, 0.2637, 0.9905], ["N", "2i", 0.2584, 0.6978, 0.5398], ["N", "2i", 0.266, 0.4158, 0.9514], ["N", "2i", 0.2608, 0.6196, 0.3966], ["N", "2i", 0.2642, 0.0895, 0.362], ["N", "2i", 0.2668, 0.7722, 0.3651], ["H", "2i", 0.1875, 0.9786, 0.67], ["H", "2i", 0.1994, 0.4282, 0.6209], ["H", "2i", 0.228, 0.3051, 0.7341], ["H", "2i", 0.2296, 0.8327, 0.7724], ["H", "2i", 0.315, 0.6276, 0.6864], ["H", "2i", 0.2901, 0.0453, 0.8019], ["H", "2i", 0.3269, 0.5397, 0.8087], ["H", "2i", 0.3243, 0.1335, 0.8847]], "relaxed_in": "r²SCAN+rVV10", "starting_structure": "a measured one from the Crystallography Open Database"}, "ground_state": {"method": "r²SCAN+rVV10", "program": "our DFT code", "energy_above_hull_meV_per_atom": 214, "magnetic_order": "none"}, "notes_on_the_results": {"notes": ["Charges from +3 to −1 were calculated, in a supercell of 136 atoms whose images lie 8.9 Å apart. There, at one mean-value k-point, away from Γ, VASP relaxed 16 defect structures with PBEsol, and then, with r²SCAN+rVV10, the best at each charge that the defect held. A relaxation stops, often at its first step in the second functional, once it is predicted to gain under 4 meV more in the first or 8 meV in the second, and that gain is counted. One that runs out of steps may have up to 50 meV left. The size correction (after Kumagai and Oba) uses a static permittivity of 4.8 to 5.8 by axis. Of three sites it is on the one that is lowest at a charge of +1, by 0.59 and 0.60 eV in PBEsol. Its other charges were started only there, and on another site its levels may differ. Of the 16 sites that N has, only three were calculated.", "VASP then ran HSE06 on three of the defect's structures and on the perfect cell, with the atoms held. Those are the states that were stable in r²SCAN or might become so, and the hybrid hasn't tested any other charge. The valence-band top is the perfect cell's highest level, moved by r²SCAN's step from its k-point to the true top, and the gap of 4.8 eV is HSE06's by our DFT code.", "As the Fermi level rises through the gap, the defect's charge goes from +1 to 0, then −1. (+1/0) lies 0.90 eV above the valence-band top and 3.95 eV below the conduction-band bottom. (0/−1) lies 3.14 eV above the valence-band top and 1.70 eV below the conduction-band bottom.", "Counting from the valence-band top, the study from r²SCAN+rVV10's energies, in the same gap, has (+1/0) at 0.81 eV; (0/−1) at 3.02 eV.", "At a charge of +1, its 2 nearest N (at first 1.32 Å away) move by 0.2 to 0.5 Å inwards, and two N have formed a bond of 1.54 Å. At a charge of 0, with one unpaired electron and 67% of the atoms' spin on one N and one C, its 2 nearest N (at first 1.32 Å away) move by 0.2 to 0.5 Å inwards, and two N have formed a bond of 1.38 Å. At a charge of −1, its 2 nearest N (at first 1.32 Å away) move by 0.2 to 0.5 Å inwards, and two N have formed a bond of 1.39 Å.", "At a charge of +1, HSE06 leaves a force of 1.1 eV/Å, net of any in the perfect cell, on an atom, so that state might gain up to some tenths of an eV by relaxing.", "HSE06 often makes so wide a gap too narrow, by a few tenths of an eV or, in the widest, by over 2 eV, so levels may lie further from one edge or both than is given, and one just inside the true gap may be missed."]}, "run_times": {"this_property": ["Our DFT code, r²SCAN single point, 2 runs (68 atoms): 10 s (18 k-points) and 26 s (72 k-points) on 16 vCPUs (AMD EPYC).", "Our DFT code, r²SCAN single point with band energies, 3 runs (68 atoms): from 19 s (32 k-points, bands at 4 k-points) to 34 s (18 k-points, bands at 70 k-points) on 16 vCPUs, summing to 84 s.", "Our DFT code, HSE06 single point with band energies (68 atoms, 12 k-points, bands at 1 k-point): 3.1 min on 32 vCPUs (Intel Xeon).", "Our DFT code, r²SCAN DFPT Γ-point phonons, permittivity and Born charges with their ground state (68 atoms, 18 k-points, further k-points of its own for the field's response): 3.7 min on 16 vCPUs (AMD EPYC).", "pydefect, finite-size charge corrections, 17 runs: 2 to 4 s each on 4 vCPUs, summing to 51 s.", "Its runs, timed or not, include those on the perfect crystal, and the semilocal search for the defect's structures."]}}